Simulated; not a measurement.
{"formula": "InVSbO6", "space_group": "C2/c", "property": "electric field gradients and quadrupole couplings", "method": {"name": "r²SCAN+U (U = 1 eV on V)", "program": "dft", "known_error": "In our tests on 74 crystals, none a known magnet or with a U, 83 quadrupole couplings lay typically 10% from the measured ones, but small ones can be far off, and in four salts with nearly degenerate d orbitals Fe's Mössbauer splittings were mostly 1.6 to 3 times too large."}, "notes": ["The gradients are for atoms at rest. Vzz is the tensor's principal value of largest size. A coupling is the size of eQVzz/h, for the isotope's tabulated quadrupole moment Q (Stone, IAEA, INDC(NDS)-0833, 2021). A site's number counts its element's sites in the structure's order.", "Spin–orbit coupling is left out, which can move the gradients at and beside In and Sb. In our tests it moved some heavy elements' by next to nothing, and Bi's in Bi₂Se₃ by over half.", "The gradients are those of the magnetic state, whose order, uneven filling of the orbitals or slight distortion can give a site a gradient or an asymmetry that the structure's symmetry forbids. Where it makes a site's atoms differ, the largest is given. An NQR line leaves out the hyperfine field of that order, which would split it.", "The remaining notes are on the crystal's structure and ground state.", "r²SCAN+U can choose the wrong magnetic order, or give one to a crystal that really has none.", "A U can give moments to a compound with one d electron that really has none, as it does the metal SrVO₃, and VO₂, whose ions really pair.", "With a U, an order of the d orbitals can distort a crystal far more than it really does."], "caution": "Some of these results are doubtful; see the notes after them.", "structure": {"cell": {"a": 5.045, "b": 8.99, "c": 9.161, "beta": 90.78}, "sites": [["In", "4a", 0, 0, 0], ["V", "4e", 0, 0.3369, 0.25], ["Sb", "4e", 0, 0.6628, 0.25], ["O", "8f", 0.144, 0.4945, 0.1349], ["O", "8f", 0.1727, 0.1744, 0.1332], ["O", "8f", 0.1871, 0.1798, 0.6366]], "relaxed_in": "r²SCAN+U (U = 1 eV on V)", "starting_structure": "a calculated one from the Alexandria database"}, "values": {"sites": {"In": {"Vzz_1e21_V_per_m2": 5.97, "asymmetry": 0.8, "isotope": "115In", "quadrupole_coupling_size_MHz": 111, "highest_NQR_line_MHz": 17.6}, "V": {"Vzz_1e21_V_per_m2": 6.82, "asymmetry": 0.05, "isotope": "51V", "quadrupole_coupling_size_MHz": 8.58, "highest_NQR_line_MHz": 1.84}, "Sb": {"Vzz_1e21_V_per_m2": -7.52, "asymmetry": 0.71, "Vzz_axis": "towards a neighbouring O", "isotope": "121Sb", "quadrupole_coupling_size_MHz": 98.7, "highest_NQR_line_MHz": 27.4}, "O1": {"Vzz_1e21_V_per_m2": -6.9, "asymmetry": 0.67, "isotope": "17O", "quadrupole_coupling_size_MHz": 4.27, "highest_NQR_line_MHz": 1.19}, "O2": {"Vzz_1e21_V_per_m2": -9.82, "asymmetry": 0.63, "isotope": "17O", "quadrupole_coupling_size_MHz": 6.08, "highest_NQR_line_MHz": 1.71}, "O3": {"Vzz_1e21_V_per_m2": -6.77, "asymmetry": 0.82, "isotope": "17O", "quadrupole_coupling_size_MHz": 4.19, "highest_NQR_line_MHz": 1.14}}}, "ground_state": {"method": "r²SCAN+U", "program": "dft", "energy_above_hull_meV_per_atom": 52, "magnetic_order": "ferromagnetic", "kind_of_order_is_decided_in_this_method": false}, "notes_on_the_results": {"notes": ["By Löwdin's projections, Sb's p orbital along the axis of Vzz holds 0.59 electrons, and the two across it 0.58 each on average. These counts move charge from anions to cations, so they compare only between sites with like neighbours, and to about 0.03 electron. In our tests an imbalance of under 0.2 electron followed the gradient poorly.", "Where the asymmetry is near 1, Vzz's sign and axis say little.", "The remaining notes are on the crystal's structure and ground state.", "The crystal's relaxation began in space group P-31c with 18 atoms in the primitive cell, and didn't keep that symmetry.", "The magnetic order is undecided, since the lowest states are too close to rank with confidence.", "The gap depends on the order: in r²SCAN+U and on the same k-points, another state, with opposed spins and no net moment, has a gap that is 0.10 eV wider.", "The electrons with a U may settle in several states, and this is the lowest that a search found in this cell."]}, "run_times": {"this_property": ["r²SCAN+U single point with electric field gradients (18 atoms, 240 k-points, spin-polarised): 28 s on 16 vCPUs (AMD EPYC).", "r²SCAN+U single point (18 atoms, 240 k-points, spin-polarised): 41 s on 16 vCPUs (AMD EPYC).", "Together these used 18 vCPU-minutes."]}}